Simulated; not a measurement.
{"formula": "MgCuIn", "space_group": "Pnma", "property": "electric field gradients and quadrupole couplings", "method": {"name": "r²SCAN", "program": "dft", "known_error": "In our tests on 74 crystals, 83 quadrupole couplings of various elements lay typically 10% from the measured ones, and within 25% four times in five, though small ones can be far off."}, "notes": ["The gradients are for atoms at rest. Vzz is the tensor's principal value of largest size. A coupling is the size of eQVzz/h, for the isotope's tabulated quadrupole moment Q (Stone, IAEA, INDC(NDS)-0833, 2021).", "Spin–orbit coupling is left out, which can move the gradients at and beside In. In our tests it moved some heavy elements' by next to nothing, and Bi's in Bi₂Se₃ by over half."], "caution": "Some of these results are doubtful; see the notes after them.", "values": {"sites": {"Mg": {"Vzz_1e21_V_per_m2": 1.54, "asymmetry": 0.87, "isotope": "25Mg", "quadrupole_coupling_size_MHz": 7.43, "highest_NQR_line_MHz": 2.01}, "Cu": {"Vzz_1e21_V_per_m2": 0.9, "asymmetry": 0.54, "Vzz_axis": "at 37° to its shortest bond (to In)", "isotope": "63Cu", "quadrupole_coupling_size_MHz": 4.81, "highest_NQR_line_MHz": 2.52}, "In": {"Vzz_1e21_V_per_m2": 15.1, "asymmetry": 0.78, "isotope": "115In", "quadrupole_coupling_size_MHz": 282, "highest_NQR_line_MHz": 44.6}}}, "structure": {"cell": {"a": 8.538, "b": 4.343, "c": 6.346}, "sites": [["Mg", "4c", 0.1151, 0.25, 0.2165], ["Cu", "4c", 0.393, 0.25, 0.9903], ["In", "4c", 0.1455, 0.25, 0.7405]], "relaxed_in": "r²SCAN", "starting_structure": "a calculated one from the Alexandria database"}, "ground_state": {"method": "r²SCAN", "program": "dft", "energy_above_hull_meV_per_atom": 24, "magnetic_order": "none"}, "notes_on_the_results": {"notes": ["At Cu, a coarser mesh of k-points changes the gradient by 10%.", "By Löwdin's projections, Cu's d orbitals hold 9.78 electrons, and dxy + dx²−y² − (dxz + dyz)/2 − dz² is +0.01, with z along the axis of Vzz. These counts move charge from anions to cations, so they compare only between sites with like neighbours, and to about 0.03 electron. A positive imbalance makes Vzz more positive, but uneven p orbitals, which aren't counted, often outweigh it.", "At Mg and In, a coarser mesh of k-points may change the gradient by up to a quarter, or by 0.04 × 10²¹ V/m² where it is small.", "Where the asymmetry is near 1, Vzz's sign and axis say little."]}, "run_times": {"this_property": ["r²SCAN single point with electric field gradients (12 atoms, 840 k-points): 24 s on 16 vCPUs (Intel Xeon).", "r²SCAN single point with electric field gradients (12 atoms, 360 k-points): 29 s on 4 vCPUs (Intel Xeon).", "r²SCAN single point (12 atoms, 360 k-points): 1.9 min on 4 vCPUs (Intel Xeon).", "Together these used 16 vCPU-minutes."]}}